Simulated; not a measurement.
{"formula": "Rb4Ge(P2S6)2", "space_group": "C2/c", "property": "an insulator's quasiparticle gap, as photoemission measures it", "method": {"name": "G₀W₀, starting from the crystal as relaxed in r²SCAN+rVV10", "program": "dft", "settings": {"start": "HSE06"}, "as_run": ["G₀W₀ from HSE06, by the DFT code, on the structure that r²SCAN+rVV10 relaxed in the DFT code, with the screening's full dependence on frequency and without spin–orbit coupling or phonons."], "by_quantity": ["band gap, least direct gap: G₀W₀ from HSE06"], "in_general": "One step of many-body perturbation theory corrects a starting functional's band edges for screened exchange and correlation. Excitons, phonons and spin–orbit coupling, which usually lower absorption edges, are left out. Started from r²SCAN it averaged 0.1 eV above 24 simple solids' measured gaps, and started from HSE06 0.3, scattering by 0.2. From r²SCAN, shallow filled d levels left gaps too narrow, by 1.4 eV in CuCl and 0.5 in ZnO, probably partly because our basis is incomplete. The DFT code calculates the quasiparticle levels. Our own scripts extrapolate them in plane waves and k-points, interpolate the corrections onto the crystal's denser bands, and for heavy atoms may estimate spin–orbit coupling from its effect in r²SCAN."}, "notes": ["G₀W₀ from HSE06, by the DFT code, on the structure that r²SCAN+rVV10 relaxed in the DFT code, with the screening's full dependence on frequency and without spin–orbit coupling or phonons."], "caution": "Some of these results are doubtful; see the notes after them.", "values": {"band_gap_by_G₀W₀_from_HSE06_in_eV": 4.21, "least_direct_gap_by_G₀W₀_from_HSE06_in_eV": 4.29, "excess_of_the_least_direct_gap_over_the_band_gap_by_G₀W₀_from_HSE06_in_eV": 0.08}, "structure": {"cell": {"a": 12.175, "b": 7.989, "c": 23.532, "beta": 100.16}, "sites": [["Rb", "8f", 0.0913, 0.0756, 0.1874], ["Rb", "8f", 0.1873, 0.4783, 0.5479], ["Ge", "4e", 0, 0.5268, 0.25], ["P", "8f", 0.0913, 0.2959, 0.8726], ["P", "8f", 0.1483, 0.4357, 0.3843], ["S", "8f", 0.0442, 0.2997, 0.4204], ["S", "8f", 0.0693, 0.3414, 0.6809], ["S", "8f", 0.0705, 0.2141, 0.9484], ["S", "8f", 0.1425, 0.3686, 0.2936], ["S", "8f", 0.1843, 0.1656, 0.8267], ["S", "8f", 0.1938, 0.0624, 0.5779]], "relaxed_in": "r²SCAN+rVV10", "starting_structure": "a measured one from the Crystallography Open Database"}, "notes_on_the_results": {"notes": ["Band gap by G₀W₀: 4.21 eV, indirect, from the zone-boundary point k = (0.5, 0.5, −0.5) to Γ. The least direct gap is 4.29 eV, at Γ. In r²SCAN+rVV10 the valence-band top is at a point near k = (0.48, 0, −0.48), where G₀W₀'s band is too near its own top to tell which is higher. Here k is in the reciprocal axes of the conventional cell.", "In HSE06, G₀W₀'s two edge states lie 3.17 eV apart. With bare exact exchange in place of HSE06's exchange and correlation they would lie 9.4 eV apart, so screening takes back 5.2 eV. The quasiparticles' weights Z are 0.79 at the top and 0.81 at the bottom.", "Convergence: 9 k-points, with the screening and the empty bands cut off at 100 eV, give an unconverged 4.25 eV. Extrapolating the mesh, from 3 and 9 points, changes that by 0.00 eV. Extrapolating the basis, by runs with harder PAW files and cutoffs of up to 260 eV on a coarser mesh, from r²SCAN, and by a remainder that is fitted to higher cutoffs in small cells, changes it by −0.03 eV. An edge lies between the mesh's points, where the correction is interpolated. The numerical error is about ±0.05 eV, mostly from the basis.", "Spin–orbit coupling changes r²SCAN's gap by under 0.02 eV."], "on_the_method": {"caveats": ["An edge lies between the mesh's points, where the correction is interpolated. The numerical error is about ±0.05 eV, mostly from the basis."], "uncertainty_of_the_calculation": {"band gap": "0.05 eV"}}}, "run_times": {"this_calculation": ["G₀W₀@HSE06 quasiparticle energies with their ground state, 2 runs (42 atoms, 2,700 bands, 100 eV screening cutoff): 2.7 min (9 k-points) and 3.5 min (3 k-points) on 60 vCPUs (AMD EPYC).", "G₀W₀@r²SCAN quasiparticle energies with their ground state, 2 runs (42 atoms, 2 k-points): 52 s (2,700 bands, 100 eV screening cutoff) and 1.7 min (2,894 bands, 105 eV screening cutoff) on 16 vCPUs (AMD EPYC).", "G₀W₀@r²SCAN quasiparticle energies with their ground state, 2 runs (42 atoms, 2 k-points): 5.2 min (5,563 bands, 165 eV screening cutoff) and 19 min (10,866 bands, 260 eV screening cutoff) on 60 vCPUs (AMD EPYC).", "r²SCAN+rVV10 single point with band energies (42 atoms, 12 k-points, bands at 3 k-points): 11 s on 16 vCPUs (AMD EPYC).", "r²SCAN single point, 2 runs (42 atoms): 6 s (12 k-points) and 11 s (36 k-points) on 16 vCPUs (AMD EPYC).", "r²SCAN single point with band energies, 3 runs (42 atoms, 12 k-points): from 10 s (bands at 3 k-points) to 19 s (bands at 37 k-points) on 16 vCPUs (AMD EPYC), summing to 45 s.", "r²SCAN+SOC single point with band energies (42 atoms, 12 k-points, with a search for the band edges over many further k-points): 45 s on 16 vCPUs (AMD EPYC).", "Together these used 31 vCPU-hours."]}}